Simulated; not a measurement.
{"formula": "BaCuF4", "space_group": "Cmc2_1", "property": "magnetic ordering temperature, exchange couplings and magnons", "method": {"name": "r²SCAN fit to collinear orders' energies, with a classical Monte Carlo", "program": "The DFT code and UppASD 6.0.2", "known_error": "On insulators in our tests, it came within a quarter of the measured ordering temperature for 8 of 17, and was mostly too high."}, "notes": ["The couplings are from the energies of collinear orders, with the relaxed crystal held. 16 runs were made, in cells of up to 24 atoms. The k-meshes have 32 to 75 points.", "The Curie–Weiss temperature is much rougher than an ordering temperature, and can have the wrong sign where couplings compete.", "With the same couplings, quantum spins S would have mean-field and Curie–Weiss temperatures (S + 1)/S times as large as these classical ones.", "The remaining notes are on the crystal's structure and ground state.", "r²SCAN can choose the wrong magnetic order, or give one to a crystal that really has none."], "caution": "Some of these results are doubtful; see the notes after them.", "structure": {"cell": {"a": 4.537, "b": 13.866, "c": 5.481}, "sites": [["Ba", "4a", 0, 0.1339, 0], ["Cu", "4a", 0, 0.4059, 0.023], ["F", "4a", 0, 0.0715, 0.5188], ["F", "4a", 0, 0.3008, 0.2398], ["F", "4a", 0, 0.3243, 0.7488], ["F", "4a", 0, 0.4813, 0.3206]], "relaxed_in": "r²SCAN", "starting_structure": "a measured one from the Crystallography Open Database"}, "values": {"neel_temperature_K": null}, "measured": ["The measured magnetic order is antiferromagnetic, in an A-type pattern with weak ferromagnetic canting (quoted by Gradauskaite, Small Science, 2026).", "A real order can be non-collinear, or repeat over a longer distance than any of the few arrangements that are calculated."], "ground_state": {"method": "r²SCAN", "program": "dft", "energy_above_hull_meV_per_atom": 0, "magnetic_order": "antiferromagnetic"}, "notes_on_the_results": {"notes": ["This fit gave KCuF₃ five times its measured temperature, so with spins on Cu none of the figures below is given as a value.", "They are fitted to E = −Σ J e·e over pairs of unit vectors, so a positive J favours parallel spins. There are 7 couplings, out to 7.3 Å, which take in those of longer bonds. Of the couplings, 4 are too small to tell from none, and taken as none. The fit misses the energies by 0.04 meV per spin, where those energies span 36 meV per spin. The spins are Cu 1.0 μB, by the orders' net moments.", "The chief couplings in meV, each with the first atom's number of such neighbours and how their spins lie: Cu–Cu −17.5 (2 at 3.78 Å, opposed), −0.47 (2 at 5.48 Å, parallel), +0.19 (4 at 5.91 Å, parallel).", "All of one atom's couplings add up to: Cu +34.9 meV. In such a sum each counts as positive where it favours this order. In the model, parallel spins lie 35 meV per spin above this order, with the structure held.", "In the model this order is stable against every small turn, so no spiral, canting or other order lies lower.", "In a classical Monte Carlo (UppASD) it orders at 18 K, against 135 K in mean field. Its layers or chains are hardly coupled, or their couplings cancel, and a lone layer or chain of such spins never quite orders. So the Monte Carlo's figure is only an estimate: the temperature at which the order spreads across the finite sample that was simulated, or across one of its layers. Whether and where the real crystal orders would depend on its anisotropy and on quantum fluctuations, which are left out. The Curie–Weiss temperature is −136 K.", "Magnons, by UppASD's linear spin-wave theory without anisotropy: their band is 68 meV wide, and long waves travel at 28 km/s in the fastest direction. The long waves' speed in the slowest direction couldn't be settled.", "The remaining notes are on the crystal's structure and ground state.", "Learned potentials relaxed some other structures of this formula and put them higher, and DFT didn't calculate them, so one may still be lower.", "Without a U, the gap in r²SCAN of a compound with moments on an open d shell can be several times too narrow."]}, "run_times": {"this_property": ["r²SCAN single point, 9 runs (24 atoms, spin-polarised): from 10 s to 70 s (both of those: 36 k-points) on 16 vCPUs, summing to 6.0 min.", "r²SCAN single point, 7 runs (spin-polarised): from 20 s (12 atoms, 75 k-points) to 54 s (24 atoms, 45 k-points) on 4 vCPUs (AMD EPYC), summing to 4.0 min.", "UppASD, classical Heisenberg Monte Carlo temperature scan with the model's ground state and spin waves (4 spins and 16 couplings per cell, supercells of some thousands of spins): 17 s on 16 vCPUs (Intel Xeon).", "Together these used 1.9 vCPU-hours."]}}